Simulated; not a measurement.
{"formula": "CsKSnO3", "space_group": "C2/c", "property": "orbital make-up of the electronic states", "method": {"name": "r²SCAN, with Löwdin's projections of the states", "program": "our DFT code", "known_error": "In our tests on 61 crystals, our DFT code and VASP agreed within 0.05 eV on a centre and 1 point on a share nine times in ten, but another choice of orbitals often changes a share by 10 to 60% of itself, and typically moves a centre by 0.1 eV, or by 0.3 for an early metal's d and 0.7 for a metal's p."}, "notes": ["Our DFT code projects the states on free atoms' orbitals, made orthogonal by Löwdin's method, and our own script averages over energy, so counts and shares are approximate.", "A shell's centre is the mean energy of the middle 80% of its filled states, over all its element's atoms, and its marks are the means around their 10% and 90% points. Its count includes its share of the bonds, so a formally empty shell has one too.", "What a shell has below the lowest energy that is counted, as in the 2s bands of N, O and F, is left out, so its count can be short.", "Energies are from the valence-band top, and states are counted down to −12 eV, or −17 for Cs 5p, K 3p and Sn 5s. A shell may have gaps between its marks, so its centre is a mean and needn't be a level. Weight in a distant band can pull a mark far out, and the centre too.", "The shares of the highest filled and the lowest empty state are means over any states that are degenerate with them. Those within 0.3 eV can differ, since a flatter band nearby can outweigh that state.", "The empty d shell of Cs isn't projected on, so the other atoms' shares take in part of that weight.", "These states are calculated without spin–orbit coupling, which would split Cs 5p and Sn 5p.", "The remaining notes are on the crystal's structure and ground state.", "The gap in r²SCAN is typically 20 to 30% too narrow, by our tests."], "caution": "Some of these results are doubtful; see the notes after them.", "values": {"filled_shells": {"Cs 5p": {"electrons_per_atom": 5.9, "centre_eV": -7.29, "lower_mark_eV": -7.5, "upper_mark_eV": -6.8}, "K 3p": {"electrons_per_atom": 6.0, "centre_eV": -12.11, "lower_mark_eV": -12.3, "upper_mark_eV": -12.0}, "Sn 5s": {"electrons_per_atom": 0.7, "centre_eV": -5.62, "lower_mark_eV": -8.3, "upper_mark_eV": -4.8}, "Sn 5p": {"electrons_per_atom": 1.0, "centre_eV": -2.95, "lower_mark_eV": -4.4, "upper_mark_eV": -1.6}, "O 2p": {"electrons_per_atom": 5.1, "centre_eV": -1.51, "lower_mark_eV": -4.1, "upper_mark_eV": -0.3}}, "shares_within_0.3_eV_of_the_valence_band_top_percent": {"O 2p": 93, "Sn 5p": 1, "the rest": 6}, "shares_within_0.3_eV_of_the_conduction_band_bottom_percent": {"O 2p": 19, "Sn 5s": 16, "Sn 5p": 1, "the rest": 65}, "shares_of_the_highest_filled_state_percent": {"O 2p": 93, "Sn 5p": 1, "the rest": 6}, "shares_of_the_lowest_empty_state_percent": {"O 2p": 16, "Sn 5s": 14, "Sn 5p": 1, "the rest": 69}}, "structure": {"cell": {"a": 6.435, "b": 12.554, "c": 5.864, "beta": 97.98}, "sites": [["Cs", "4e", 0, 0.2407, 0.25], ["K", "4e", 0, 0.9129, 0.25], ["Sn", "4e", 0, 0.5503, 0.25], ["O", "4e", 0, 0.7049, 0.25], ["O", "8f", 0.2004, 0.4733, 0.4953]], "relaxed_in": "r²SCAN", "starting_structure": "a calculated one from the Alexandria database"}, "ground_state": {"method": "r²SCAN", "program": "our DFT code", "energy_above_hull_meV_per_atom": 0, "magnetic_order": "none"}, "notes_on_the_results": {"notes": ["The highest energy at which Cs 5p holds most of the states is −6.72 eV, and the next band begins 0.35 eV above that. The highest energy at which K 3p holds most of the states is −11.97 eV, and the next band begins 4.20 eV above that.", "The rest of the states lies in shells that aren't named, such as most elements' outer s, or in no orbital, as between the atoms. At the conduction-band bottom it is so large that the named shells are a poor description. Most metals' empty p shells aren't projected on, so their neighbours' counts and shares take in part of that weight."]}, "run_times": {"this_property": ["Our DFT code, r²SCAN single point with density of states (12 atoms, 5×5×5 k-mesh, 10×10×10 k-mesh for the density of states): 47 s on 16 vCPUs (Intel Xeon)."]}}